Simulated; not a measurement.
{"material": "amorphous Sc₀.₈Ba₀.₂O₁.₄ on GaN", "family": "amorphous insulators on GaN and silicon carbide", "design": {"channel": "GaN", "host": "Sc", "guest": "Ba", "share": 0.2, "nitrogen": 0}, "what": "one cell of amorphous Sc₀.₈Ba₀.₂O₁.₄", "formula": "Ba9Sc36O63", "method": "Quenched from the melt with the learned potential PET-MAD, which also gave the vibrations, and relaxed with its cell in r²SCAN (our DFT code). The gap with vibrations is from one snapshot, so its difference from the gap at rest is noisy. A gap is at Γ. It passes over one filled level for every 20 anions, and up to as many empty ones that are spread over fewer than ten atoms. Our DFT code is version 0.2.0, and VASP is version 6.6.1, in our patched build r10. PET-MAD gives forces in two ways, as the gradient of its energy and by a quicker direct prediction, which needn't agree with it. This cell was quenched with the gradient, and the glasses in the method's own check against measurements with the direct forces. The optical permittivity is from r²SCAN in VASP.", "check_against_measurements": {"summary": "Barriers for holes were compared with 18 photoemission values from three groups, mostly of simple oxides on GaN. A change of insulator within one group's values was 0.63 eV off, against 1.03 eV for predicting no change, but among the metal oxides alone it was hardly better than predicting no change. Barriers for electrons failed the same check (1.6 eV off, no better than no change), and oxynitrides, the interface's own dipole and the other properties are unchecked.", "properties": {"barrier for holes": {"bar": "missed, with an error in a change of 0.63 eV, where 0.5 was allowed and predicting no change gives 1.03", "least_change_taken_as_resolved": "0.65 eV"}}, "failed": {"barrier for electrons": "an error in a change of 1.63 eV, against a bar of 0.50 and 1.60 for predicting no change"}}, "known_limit": "Against 12 measured cases on GaN and SiC, ten of this method's conduction edges were within about 0.8 eV, as often high as low. MgO's was about 3 eV too low, and that of an oxide of Al and Ti 1.5 eV too high. So a change in the barrier for electrons between insulators was no better than predicting none.", "caveats": ["By our own rule, a cell is partly crystallised if its cations' strongest Bragg peak is over half a perfect crystal's. Glassy ones have 0.15 to 0.4 of it, and some lie between.", "The hybrid's gaps of these glasses can miss those of real films by about 2 eV either way. Silica's is 9.9 eV against a measured 8.9 (Afanas'ev and Stesmans, 2000), and MgO's barriers on GaN are 2.3 eV for holes and 0.1 for electrons, against a measured 1.2 and 2.8 (Supardan and colleagues, 2019)."], "quench_ps": 13.8, "partly_crystallised": false, "density_g_cm3": 3.956, "optical_permittivity_zz": 3.788, "gap_ev": {"r2scan": 4.192, "hse06": 5.213, "dielectric_dependent_pbe0": 6.079, "dielectric_dependent_pbe0_with_vibrations": 5.917}, "cations": {"Ba": {"anions_around": 6.444, "median_bond_angstrom": 2.789}, "Sc": {"anions_around": 5.278, "median_bond_angstrom": 2.066}}, "largest_force_left_ev_angstrom": 0.034, "structure_from_learned_potential": {"lattice_angstrom": [[11.778, 0.0, 0.0], [0.0, 11.778, 0.0], [0.0, 0.0, 11.778]], "sites_fractional": [["Sc", 0.2778, 0.3832, 0.6757], ["O", 0.1924, 0.4974, 0.1551], ["O", 0.8778, 0.0806, 0.7232], ["Sc", 0.0503, 0.134, 0.0667], ["Sc", 0.5613, 0.6856, 0.0596], ["Sc", 0.0334, 0.4986, 0.0648], ["O", 0.1718, 0.2541, 0.0644], ["Sc", 0.6089, 0.5814, 0.3767], ["Sc", 0.5557, 0.4336, 0.1385], ["O", 0.424, 0.984, 0.3036], ["Ba", 0.9265, 0.6585, 0.8234], ["O", 0.5841, 0.6128, 0.2117], ["Sc", 0.2547, 0.0123, 0.2265], ["Sc", 0.1103, 0.8123, 0.4298], ["Sc", 0.116, 0.603, 0.5737], ["Sc", 0.4249, 0.3908, 0.4194], ["Sc", 0.9678, 0.3893, 0.5794], ["Sc", 0.8667, 0.4349, 0.3527], ["Sc", 0.6765, 0.2591, 0.3828], ["O", 0.2786, 0.9646, 0.0655], ["O", 0.1342, 0.4396, 0.6086], ["O", 0.0466, 0.1896, 0.8704], ["O", 0.7642, 0.9967, 0.9825], ["Sc", 0.2091, 0.969, 0.8998], ["O", 0.2681, 0.3935, 0.3453], ["O", 0.6416, 0.2759, 0.7155], ["Ba", 0.3215, 0.604, 0.8935], ["O", 0.1765, 0.7957, 0.8721], ["O", 0.9496, 0.5614, 0.5656], ["O", 0.2545, 0.6358, 0.6789], ["O", 0.0499, 0.9871, 0.9799], ["O", 0.0215, 0.3848, 0.4077], ["O", 0.7517, 0.6229, 0.6871], ["O", 0.32, 0.9226, 0.7537], ["Sc", 0.7972, 0.3146, 0.0949], ["O", 0.51, 0.9329, 0.9041], ["O", 0.0859, 0.4219, 0.9097], ["O", 0.6135, 0.8578, 0.1002], ["O", 0.2832, 0.1223, 0.8718], ["Sc", 0.3549, 0.9264, 0.4569], ["O", 0.438, 0.3172, 0.1577], ["Sc", 0.4884, 0.9353, 0.7317], ["O", 0.0033, 0.8057, 0.2869], ["Sc", 0.0386, 0.1478, 0.705], ["Sc", 0.3945, 0.6833, 0.5809], ["Sc", 0.2873, 0.0843, 0.6901], ["O", 0.9685, 0.5059, 0.2265], ["Sc", 0.8156, 0.6594, 0.5292], ["O", 0.5079, 0.5311, 0.0077], ["Ba", 0.6644, 0.9419, 0.4416], ["O", 0.4177, 0.3564, 0.5863], ["O", 0.4019, 0.7486, 0.0707], ["Ba", 0.6459, 0.478, 0.8236], ["O", 0.5208, 0.0738, 0.1017], ["O", 0.6491, 0.8807, 0.74], ["Sc", 0.6301, 0.7337, 0.6607], ["O", 0.4987, 0.2306, 0.4172], ["O", 0.463, 0.1001, 0.6971], ["O", 0.4914, 0.6557, 0.7174], ["O", 0.1974, 0.2324, 0.6878], ["O", 0.2941, 0.1711, 0.257], ["O", 0.7972, 0.3503, 0.4955], ["Sc", 0.2008, 0.2752, 0.8936], ["O", 0.6908, 0.7028, 0.9441], ["O", 0.2629, 0.7989, 0.5312], ["O", 0.2873, 0.0586, 0.5223], ["O", 0.6507, 0.1257, 0.2758], ["O", 0.7846, 0.585, 0.3712], ["Sc", 0.4757, 0.1457, 0.2568], ["Sc", 0.9473, 0.3297, 0.8879], ["Sc", 0.1165, 0.491, 0.3179], ["Sc", 0.2752, 0.3273, 0.1812], ["O", 0.0502, 0.7678, 0.6167], ["O", 0.3238, 0.3806, 0.8367], ["Ba", 0.8316, 0.7014, 0.1845], ["Sc", 0.6767, 0.8681, 0.9087], ["O", 0.0743, 0.0549, 0.2216], ["Ba", 0.1204, 0.8003, 0.0949], ["O", 0.1144, 0.9928, 0.7167], ["Ba", 0.3365, 0.6633, 0.2648], ["O", 0.2318, 0.8699, 0.3216], ["O", 0.1442, 0.6332, 0.4069], ["O", 0.5797, 0.4165, 0.336], ["Ba", 0.14, 0.1945, 0.4301], ["Sc", 0.7915, 0.2253, 0.6353], ["O", 0.0136, 0.9572, 0.4678], ["Sc", 0.1937, 0.8163, 0.7035], ["O", 0.6812, 0.1494, 0.5265], ["O", 0.8923, 0.8672, 0.8057], ["Sc", 0.5337, 0.2184, 0.5995], ["O", 0.8739, 0.4338, 0.0032], ["O", 0.9926, 0.6522, 0.0302], ["O", 0.6461, 0.3376, 0.0331], ["O", 0.6385, 0.6998, 0.494], ["Sc", 0.9386, 0.9078, 0.6366], ["O", 0.8221, 0.828, 0.5504], ["O", 0.8861, 0.3497, 0.7345], ["O", 0.4782, 0.8558, 0.5672], ["Sc", 0.4518, 0.9193, 0.061], ["Sc", 0.6875, 0.0096, 0.1418], ["Ba", 0.5008, 0.1931, 0.9191], ["O", 0.7978, 0.9383, 0.2535], ["O", 0.4353, 0.5767, 0.4437], ["O", 0.7859, 0.324, 0.2592], ["Sc", 0.9543, 0.9614, 0.3084], ["O", 0.9728, 0.2158, 0.5685], ["O", 0.8987, 0.1975, 0.0307], ["Sc", 0.9029, 0.012, 0.8842]]}, "structure_after_r2scan": {"lattice_angstrom": [[12.082, 0.227, 0.003], [0.227, 11.708, -0.05], [0.003, -0.05, 11.465]], "sites_fractional": [["Sc", 0.2727, 0.3993, 0.6773], ["O", 0.1882, 0.5087, 0.1519], ["O", 0.8832, 0.0828, 0.7249], ["Sc", 0.0499, 0.1397, 0.0709], ["Sc", 0.5721, 0.6914, 0.0561], ["Sc", 0.0339, 0.498, 0.0607], ["O", 0.1525, 0.2731, 0.0692], ["Sc", 0.6147, 0.5763, 0.3718], ["Sc", 0.5566, 0.4356, 0.1324], ["O", 0.4183, 0.9844, 0.3105], ["Ba", 0.9198, 0.6545, 0.8184], ["O", 0.5911, 0.6052, 0.2052], ["Sc", 0.2532, 0.013, 0.2349], ["Sc", 0.1106, 0.8126, 0.4339], ["Sc", 0.1135, 0.5992, 0.5808], ["Sc", 0.4255, 0.393, 0.4178], ["Sc", 0.9614, 0.393, 0.5766], ["Sc", 0.868, 0.4258, 0.3395], ["Sc", 0.6747, 0.2572, 0.3769], ["O", 0.2819, 0.9596, 0.0735], ["O", 0.1263, 0.4295, 0.5956], ["O", 0.0458, 0.1933, 0.8703], ["O", 0.7555, 0.9971, 0.9803], ["Sc", 0.2124, 0.9722, 0.9096], ["O", 0.2693, 0.4014, 0.3452], ["O", 0.6409, 0.2796, 0.7138], ["Ba", 0.3355, 0.6037, 0.8972], ["O", 0.1872, 0.7952, 0.875], ["O", 0.9493, 0.5684, 0.5769], ["O", 0.2646, 0.5849, 0.6717], ["O", 0.052, 0.99, 0.9838], ["O", 0.0181, 0.3831, 0.4004], ["O", 0.7439, 0.6294, 0.6788], ["O", 0.3234, 0.9279, 0.7632], ["Sc", 0.7936, 0.3006, 0.0846], ["O", 0.5268, 0.9073, 0.9072], ["O", 0.0748, 0.4292, 0.8929], ["O", 0.6083, 0.855, 0.1344], ["O", 0.2797, 0.1261, 0.8845], ["Sc", 0.3522, 0.9147, 0.4629], ["O", 0.43, 0.3334, 0.145], ["Sc", 0.4879, 0.9322, 0.7383], ["O", 0.0088, 0.8139, 0.2896], ["Sc", 0.0423, 0.1439, 0.7034], ["Sc", 0.3861, 0.6656, 0.5851], ["Sc", 0.2937, 0.0915, 0.6991], ["O", 0.9691, 0.5103, 0.2241], ["Sc", 0.8144, 0.6616, 0.5234], ["O", 0.5212, 0.5368, 0.9957], ["Ba", 0.6618, 0.9401, 0.4399], ["O", 0.41, 0.3552, 0.5878], ["O", 0.4112, 0.7465, 0.074], ["Ba", 0.6563, 0.4786, 0.8178], ["O", 0.515, 0.074, 0.0985], ["O", 0.6482, 0.8796, 0.7164], ["Sc", 0.6133, 0.7301, 0.6453], ["O", 0.4983, 0.2316, 0.4171], ["O", 0.4643, 0.1016, 0.7018], ["O", 0.49, 0.6458, 0.7177], ["O", 0.1955, 0.2357, 0.6939], ["O", 0.2962, 0.1757, 0.2513], ["O", 0.7981, 0.3493, 0.4904], ["Sc", 0.1928, 0.2806, 0.89], ["O", 0.709, 0.7082, 0.9501], ["O", 0.2604, 0.7868, 0.5445], ["O", 0.2837, 0.05, 0.5297], ["O", 0.643, 0.122, 0.2743], ["O", 0.7853, 0.5754, 0.3672], ["Sc", 0.4705, 0.1406, 0.259], ["Sc", 0.945, 0.3338, 0.8809], ["Sc", 0.1117, 0.4951, 0.318], ["Sc", 0.2724, 0.3338, 0.1776], ["O", 0.0523, 0.769, 0.6297], ["O", 0.3171, 0.3802, 0.8444], ["Ba", 0.8347, 0.7099, 0.1847], ["Sc", 0.7018, 0.8647, 0.883], ["O", 0.0777, 0.0619, 0.2302], ["Ba", 0.1207, 0.7953, 0.0943], ["O", 0.1188, 0.9917, 0.7278], ["Ba", 0.3383, 0.6579, 0.2607], ["O", 0.2356, 0.8648, 0.3289], ["O", 0.1393, 0.634, 0.412], ["O", 0.5806, 0.4111, 0.3301], ["Ba", 0.1551, 0.2117, 0.4406], ["Sc", 0.7923, 0.2287, 0.6311], ["O", 0.0171, 0.9596, 0.48], ["Sc", 0.1903, 0.8333, 0.7077], ["O", 0.683, 0.1512, 0.5241], ["O", 0.875, 0.8711, 0.8143], ["Sc", 0.5347, 0.2192, 0.6014], ["O", 0.8749, 0.425, 0.0101], ["O", 0.9901, 0.6539, 0.0269], ["O", 0.6452, 0.3325, 0.0271], ["O", 0.6457, 0.7097, 0.4766], ["Sc", 0.9338, 0.9076, 0.6371], ["O", 0.8337, 0.8298, 0.5354], ["O", 0.8712, 0.3615, 0.7321], ["O", 0.471, 0.8415, 0.5722], ["Sc", 0.4568, 0.9161, 0.0663], ["Sc", 0.6834, 0.0043, 0.1426], ["Ba", 0.4918, 0.2089, 0.9234], ["O", 0.8064, 0.9465, 0.2536], ["O", 0.4438, 0.5745, 0.4415], ["O", 0.789, 0.3092, 0.2521], ["Sc", 0.9563, 0.9708, 0.3157], ["O", 0.974, 0.2193, 0.5695], ["O", 0.8942, 0.1784, 0.0215], ["Sc", 0.8992, 0.0228, 0.8953]]}, "run_times": ["r²SCAN and HSE06 on the channel's crystal in our DFT code (4 atoms): 11 s on 16 vCPUs (Intel Xeon).", "melt and quench of the insulator on the channel with PET-MAD, 10 runs (285 atoms): 756 to 1,455 s each on 16 vCPUs (AMD EPYC, Intel Xeon).", "r²SCAN relaxation of the stack in our DFT code, 10 runs (375 atoms): 367 to 1,126 s each on 16 vCPUs (AMD EPYC, Intel Xeon).", "melt, quench and vibrations of the glass with PET-MAD, on its energy's gradient, 6 runs (108 atoms): 1,756 to 2,033 s each on 4 vCPUs (Intel Xeon).", "r²SCAN relaxation of the glass in our DFT code, 6 runs (108 atoms): 149 to 285 s each on 16 vCPUs (AMD EPYC, Intel Xeon).", "levels of the glass in our DFT code, once with HSE06 and twice with dielectric-dependent PBE0, 6 runs (108 atoms): 293 to 520 s each on 16 vCPUs (AMD EPYC, Intel Xeon)."]}